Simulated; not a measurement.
{"material": "amorphous Sn₅₇Ga₂₀In₁₇Zn₆ oxide", "family": "amorphous oxide semiconductors", "design": {"base": "Sn", "second": "Zn", "second_percent": 6, "third": "Ga", "third_percent": 20, "fourth": "In", "fourth_percent": 17}, "nominal_atomic_percent": {"Ga": 7.26, "In": 6.17, "O": 63.7, "Sn": 20.69, "Zn": 2.18}, "method": "One cell of this glass, which learned potentials quenched from the melt and DFT then relaxed. One cell's values scatter about the glass's. Springs kept the hot anions from pairing. So fast a quench leaves more disorder than a real glass has, and the composition may really crystallise or unmix. VASP then calculated the cells in r²SCAN+rVV10 at one k-point, without spin. A cell counts as relaxed if no force is over 0.15 eV/Å. A learned potential proposes how the ions follow a strain or a field, and directions in which it slides are pinned. That can leave one cell's modulus a fifth too high. The moduli are Voigt's averages, an upper bound. Neighbours are counted within 1.32 times the cation's usual distance to its three nearest anions, and their means are over the cations. The mean bond length averages each kind of bond's median. The formation energy is from the elements' crystals and molecules, whose runs had their own cutoff and k-meshes, with no correction. The electrons' responses are plain r²SCAN's. ε∞ is from our DFT code, by perturbation theory on a 3×3×3 mesh, with the cells as VASP had relaxed them. The ions' part of κ is VASP's, with Born charges from a finite field at one k-point. The spectrum is VASP's, of independent electrons on a 3×3×3 mesh, with the empty bands raised by HSE06's shift. Tauc's line is fitted where α is 30,000 to 200,000 per cm, and no gap is given where it ends well below the cells' lowest transitions. The index is at 633 nm, from our DFT code's ε∞, with that spectrum's dispersion.", "check_against_measurements": {"summary": "Against measurements on dense films and bulk glasses of oxides and oxynitrides, this method's mean error, and its root-mean-square error in a change, were: density 1% low and 5% (45 cases); Young's modulus 18% low and 21% (29 cases); index 1% high and 3% (34 cases); dielectric constant κ 3% low and 37% (76 cases); Tauc gap 13% low and 23% (31 cases, and 1 with no value). Over amorphous materials of all sorts, they were 1% high and 2% for 50 bond lengths, and 1% high and 13% for 53 coordination numbers. No formation energy or thermal conductivity was compared. Those cases had ε∞ from VASP's finite field at one k-point, so the index and κ with our DFT code's ε∞ haven't been compared with measurements.", "properties": {"density": {"bar": "met", "least_change_taken_as_resolved": "12%"}, "Young's modulus": {"bar": "missed, with an error in a change of 21% (23% among films), against a bar of 11% and 64% for predicting no change", "least_change_taken_as_resolved": "26%"}, "refractive index": {"bar": "missed, with an error in a change of 4.1% among films, against a bar of 3.5% and 19% for predicting no change", "least_change_taken_as_resolved": "7%"}, "dielectric constant κ": {"bar": "missed, with an error in a change of 37% (45% among films), against a bar of 15% and 90% for predicting no change", "least_change_taken_as_resolved": "57%"}, "mean bond length": {"bar": "missed, with an error in a change of 2.7% among films, against a bar of 2% and 22% for predicting no change", "least_change_taken_as_resolved": "4%"}, "mean coordination number": {"bar": "missed, with an error in a change of 13% (15% among films), against a bar of 10% and 69% for predicting no change", "least_change_taken_as_resolved": "17%"}}}, "atoms_in_the_cell": {"Ga": 8, "In": 6, "O": 65, "Sn": 21, "Zn": 2}, "density_g_per_cm3": 6.383, "youngs_modulus_gpa": 141.112, "mean_coordination": 5.541, "mean_bond_length_angstrom": 2.042, "formation_energy_ev_per_atom": -1.809, "static_dielectric_constant": 12.464, "refractive_index": 2.094, "bulk_modulus_gpa": 126.606, "shear_modulus_gpa": 53.686, "electronic_dielectric_constant": 4.174, "hse06_gap_between_levels_at_gamma_ev": 2.206, "failures": [], "structure_from_the_learned_potential": {"cubic_cell_side_angstrom": 10.877, "positions_angstrom": {"Ga": [[1.231, 3.082, 4.968], [7.759, 8.988, 9.172], [6.382, 0.28, 4.676], [6.047, 8.754, 1.603], [10.805, 8.725, 9.825], [2.237, 1.626, 0.695], [10.442, 1.708, 0.815], [6.943, 3.406, 5.918]], "In": [[7.656, 4.482, 2.48], [7.754, 6.42, 7.586], [9.14, 7.982, 2.615], [7.949, 0.523, 1.958], [5.397, 8.759, 7.183], [4.306, 4.806, 7.547]], "O": [[8.857, 0.274, 7.167], [7.792, 9.365, 1.767], [2.348, 7.348, 3.374], [8.005, 2.455, 2.875], [2.425, 5.366, 8.506], [5.975, 1.864, 5.613], [2.079, 1.47, 2.637], [9.443, 4.638, 1.289], [2.985, 10.004, 2.53], [8.683, 8.345, 7.599], [3.442, 8.334, 8.385], [4.278, 2.777, 7.813], [5.076, 9.669, 0.187], [4.858, 5.573, 2.801], [9.301, 9.771, 9.894], [8.267, 2.783, 8.717], [2.342, 0.405, 7.056], [3.492, 4.34, 0.619], [8.772, 1.443, 0.182], [1.158, 7.354, 6.434], [0.813, 3.104, 0.98], [1.456, 8.758, 0.021], [10.604, 1.714, 8.575], [1.61, 9.545, 4.921], [5.914, 2.253, 10.165], [6.397, 7.867, 8.788], [4.316, 5.399, 5.503], [9.566, 5.36, 7.111], [9.971, 7.585, 0.607], [6.431, 4.338, 0.761], [9.57, 8.445, 4.71], [4.752, 2.762, 2.902], [3.075, 2.673, 5.185], [10.443, 3.649, 3.951], [5.002, 10.864, 7.729], [3.765, 8.452, 5.932], [3.386, 7.242, 0.659], [3.139, 10.771, 9.736], [1.933, 4.362, 3.628], [4.273, 0.083, 4.761], [10.173, 0.9, 2.49], [2.338, 2.414, 9.789], [6.002, 0.201, 2.805], [7.726, 6.498, 3.148], [7.026, 10.7, 9.463], [0.784, 9.718, 8.403], [0.771, 3.852, 6.653], [1.025, 5.689, 0.663], [6.31, 7.188, 0.755], [5.157, 5.219, 9.486], [10.837, 6.536, 2.975], [0.019, 4.428, 9.303], [0.227, 9.14, 2.523], [5.355, 8.27, 3.369], [10.779, 7.01, 9.11], [6.652, 9.692, 5.739], [6.436, 7.086, 6.109], [8.728, 2.848, 5.957], [0.374, 1.318, 4.888], [6.6, 4.472, 7.414], [6.69, 4.475, 4.449], [4.046, 1.248, 0.827], [8.325, 0.225, 4.387], [8.124, 5.532, 9.557], [0.81, 0.585, 0.021]], "Sn": [[4.092, 1.369, 6.465], [8.642, 9.598, 6.001], [1.938, 4.33, 10.203], [0.964, 10.794, 3.389], [3.516, 8.821, 4.028], [4.074, 0.865, 2.85], [8.775, 0.798, 9.085], [1.321, 7.579, 1.648], [1.477, 0.75, 8.873], [6.039, 6.457, 4.291], [9.867, 3.375, 7.582], [6.78, 3.977, 9.518], [9.396, 1.947, 4.256], [0.634, 5.849, 7.602], [4.902, 5.858, 0.643], [2.121, 9.134, 6.963], [0.334, 4.616, 2.385], [3.895, 4.192, 3.969], [3.387, 8.817, 10.302], [5.104, 0.503, 9.711], [9.849, 5.81, 10.539]], "Zn": [[4.969, 2.986, 0.916], [0.56, 7.663, 4.58]]}}, "structure_relaxed_by_dft": {"cubic_cell_side_angstrom": 10.85, "positions_angstrom": {"Ga": [[1.231, 3.067, 4.947], [7.736, 8.954, 9.194], [6.362, 0.26, 4.658], [6.036, 8.754, 1.614], [10.762, 8.697, 9.827], [2.228, 1.616, 0.681], [10.407, 1.718, 0.801], [6.922, 3.39, 5.912]], "In": [[7.639, 4.472, 2.48], [7.743, 6.409, 7.569], [9.125, 7.966, 2.591], [7.918, 0.536, 1.929], [5.382, 8.736, 7.183], [4.296, 4.834, 7.519]], "O": [[8.844, 0.287, 7.14], [7.789, 9.352, 1.754], [2.368, 7.316, 3.4], [7.969, 2.447, 2.874], [2.42, 5.37, 8.489], [5.961, 1.842, 5.601], [2.073, 1.452, 2.635], [9.423, 4.609, 1.284], [2.985, 9.953, 2.498], [8.664, 8.334, 7.596], [3.424, 8.299, 8.376], [4.284, 2.801, 7.778], [5.063, 9.645, 0.188], [4.854, 5.564, 2.785], [9.279, 9.775, 9.883], [8.233, 2.781, 8.681], [2.335, 0.408, 7.029], [3.487, 4.328, 0.628], [8.729, 1.475, 0.171], [1.145, 7.338, 6.423], [0.828, 3.1, 0.974], [1.452, 8.725, 0.031], [10.571, 1.709, 8.551], [1.6, 9.53, 4.912], [5.892, 2.256, 10.129], [6.375, 7.829, 8.785], [4.286, 5.407, 5.477], [9.544, 5.346, 7.081], [9.884, 7.575, 0.573], [6.43, 4.335, 0.753], [9.564, 8.443, 4.69], [4.752, 2.742, 2.895], [3.078, 2.658, 5.162], [10.414, 3.633, 3.933], [4.982, 10.843, 7.713], [3.752, 8.42, 5.936], [3.388, 7.232, 0.684], [3.117, 10.741, 9.712], [1.941, 4.34, 3.598], [4.257, 0.066, 4.742], [10.143, 0.897, 2.475], [2.337, 2.409, 9.743], [5.979, 0.166, 2.771], [7.729, 6.483, 3.165], [6.995, 10.673, 9.447], [0.772, 9.689, 8.382], [0.779, 3.839, 6.634], [1.03, 5.69, 0.655], [6.314, 7.179, 0.765], [5.132, 5.226, 9.465], [10.822, 6.518, 2.961], [0.015, 4.398, 9.29], [0.238, 9.11, 2.494], [5.351, 8.253, 3.375], [10.752, 6.987, 9.082], [6.634, 9.648, 5.733], [6.408, 7.06, 6.109], [8.713, 2.846, 5.938], [0.369, 1.301, 4.88], [6.579, 4.474, 7.396], [6.653, 4.456, 4.438], [4.041, 1.238, 0.814], [8.301, 0.215, 4.377], [8.104, 5.514, 9.53], [0.796, 0.575, 0.014]], "Sn": [[4.083, 1.375, 6.453], [8.622, 9.575, 5.99], [1.943, 4.321, 10.176], [0.947, 10.76, 3.376], [3.517, 8.814, 4.036], [4.062, 0.852, 2.832], [8.734, 0.802, 9.057], [1.369, 7.554, 1.666], [1.461, 0.747, 8.84], [6.026, 6.444, 4.285], [9.845, 3.365, 7.565], [6.751, 3.974, 9.485], [9.368, 1.934, 4.246], [0.631, 5.829, 7.583], [4.902, 5.851, 0.644], [2.107, 9.109, 6.95], [0.338, 4.603, 2.374], [3.899, 4.181, 3.951], [3.374, 8.795, 10.284], [5.08, 0.505, 9.695], [9.822, 5.791, 10.513]], "Zn": [[4.973, 2.978, 0.917], [0.563, 7.629, 4.572]]}}, "run_times": ["r²SCAN response to a field in our DFT code, 4 runs (99 to 102 atoms): 28 to 37 s each on one H100."]}